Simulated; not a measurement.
{"formula": "La8CoRhPt2", "space_group": "P2/m", "property": "electric field gradients and quadrupole couplings", "method": {"name": "r²SCAN", "program": "dft", "known_error": "These runs use's own PAW data, which differ from the ground state's."}, "notes": ["The gradients are for atoms at rest. Vzz is the tensor's principal value of largest size. A coupling is the size of eQVzz/h, for the isotope's tabulated quadrupole moment Q (Stone, IAEA, INDC(NDS)-0833, 2021). A site's number counts its element's sites in the structure's order.", "Spin–orbit coupling is left out, which can move the gradients at and beside Pt. In our tests it moved some heavy elements' by next to nothing, and Bi's in Bi₂Se₃ by over half.", "We haven't compared a gradient at Pt with measurement, so the known error doesn't cover it.", "The remaining notes are on the crystal's structure and ground state.", "r²SCAN puts the magnetic metals Cr, Fe and Co too low in energy beside many of their compounds, so one that has been made can seem unstable, most of all where that element is among its competing phases."], "caution": "Some of these results are doubtful; see the notes after them.", "structure": {"cell": {"a": 6.458, "b": 8.645, "c": 6.961, "beta": 91.27}, "sites": [["La", "2m", 0.3718, 0, 0.2487], ["La", "2n", 0.3807, 0.5, 0.2495], ["La", "4o", 0.1261, 0.2408, 0.776], ["Co", "1a", 0, 0, 0], ["Rh", "1b", 0, 0.5, 0], ["Pt", "2l", 0.5, 0.2498, 0.5]], "relaxed_in": "r²SCAN", "starting_structure": "a calculated one from the Alexandria database"}, "values": {"sites": {"La1": {"Vzz_1e21_V_per_m2": 9.86, "asymmetry": 0.1, "isotope": "139La", "quadrupole_coupling_size_MHz": 49.1, "highest_NQR_line_MHz": 10.5}, "La2": {"Vzz_1e21_V_per_m2": 9.17, "asymmetry": 0.17, "isotope": "139La", "quadrupole_coupling_size_MHz": 45.7, "highest_NQR_line_MHz": 9.76}, "La3": {"Vzz_1e21_V_per_m2": 6.5, "asymmetry": 0.27, "isotope": "139La", "quadrupole_coupling_size_MHz": 32.4, "highest_NQR_line_MHz": 6.89}, "Co": {"Vzz_1e21_V_per_m2": 5.31, "asymmetry": 0.88, "isotope": "59Co", "quadrupole_coupling_size_MHz": 53.9, "highest_NQR_line_MHz": 10.6}, "Rh": {"Vzz_1e21_V_per_m2": 11.0, "asymmetry": 0.64}, "Pt": {"Vzz_1e21_V_per_m2": -36.0, "asymmetry": 0.59, "Vzz_axis": "at 88° to its shortest bond (to La)"}}}, "ground_state": {"method": "r²SCAN", "program": "dft", "energy_above_hull_meV_per_atom": 86, "magnetic_order": "none"}, "notes_on_the_results": {"notes": ["By Löwdin's projections in the DFT code, Pt's d orbitals hold 8.93 electrons, and dxy + dx²−y² − (dxz + dyz)/2 − dz² is −0.04, with z along the axis of Vzz. These counts move charge from anions to cations, so they compare only between sites with like neighbours, and to about 0.03 electron. A positive imbalance makes Vzz more positive, but uneven p orbitals, which aren't counted, often outweigh it.", "The gradient at Pt is what is left of large parts that cancel.", "At La1, La2, La3, Co and Rh, a coarser mesh of k-points may change the gradient by up to a quarter, or by 0.04 × 10²¹ V/m² where it is small.", "Where the asymmetry is near 1, Vzz's sign and axis say little."]}, "run_times": {"this_property": ["r²SCAN single point with electric field gradients (12 atoms, 490 k-points): 2.6 min on 4 vCPUs (Intel Xeon).", "r²SCAN single point with electric field gradients on a coarser k-mesh as a check (12 atoms, 224 k-points): 3.0 min on 4 vCPUs (Intel Xeon).", "r²SCAN single point (12 atoms, 224 k-points): 25 s on 16 vCPUs (AMD EPYC).", "Together these used 29 vCPU-minutes."]}}